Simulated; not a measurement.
{"formula": "Er2Cr2C3", "space_group": "C2/m", "property": "Bader charges", "method": {"name": "r²SCAN, with Bader's analysis of the density", "program": "our DFT code", "known_error": "In our tests on ten compounds of lanthanides with 4f in the core, our DFT code's charge on the lanthanide was 0.03 to 0.08 e higher than VASP's, and no other element's differed by more."}, "notes": ["A Bader charge is not an oxidation state: in a salt it's usually smaller, and in an alloy it also counts how the atoms share the space.", "Our own script averages the atoms' charges, and gives any maximum of the density on a bond between two like atoms of a non-metal or metalloid to those atoms.", "Electrons between the atoms, as in an electride, count as an atom's unless the density has a maximum there.", "The remaining notes are on the crystal's structure and ground state.", "Er is calculated as trivalent, with its 4f electrons held in the core, so their moment and levels are left out. Its PAW file is pslibrary's, regenerated with an added f projector that was set by agreement with VASP.", "r²SCAN can give a metal moments that are too large, or that the real one lacks, and can choose the wrong order."], "structure": {"cell": {"a": 10.386, "b": 3.353, "c": 5.48, "beta": 106.03}, "sites": [["Er", "4i", 0.393, 0, 0.6834], ["Cr", "4i", 0.1555, 0, 0.8871], ["C", "2a", 0, 0, 0], ["C", "4i", 0.2845, 0, 0.232]], "relaxed_in": "r²SCAN", "starting_structure": "a calculated one from the Materials Project"}, "values": {"mean_charges_e": {"Er": 1.65, "Cr": 0.98, "C": -1.75}, "mean_basin_volumes_Å3": {"Er": 14.8, "Cr": 10.7, "C": 13.6}}, "ground_state": {"method": "r²SCAN", "program": "our DFT code", "energy_above_hull_meV_per_atom": 0, "magnetic_order_without_4f_moments": "antiferromagnetic"}, "run_times": {"this_property": ["Our DFT code, r²SCAN single point with Bader charges (14 atoms, 486 k-points, spin-polarised): 69 s on 16 vCPUs (AMD EPYC)."]}}